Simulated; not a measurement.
{"formula": "RbNa5P2", "space_group": "Immm", "property": "Bader charges", "method": {"name": "r²SCAN+rVV10, with Bader's analysis of the density", "program": "our DFT code", "known_error": "In our tests on over 100 crystals, our DFT code's and VASP's mean charges of an element differed by 0.01 e in the median, and by about 0.3 e at most, in perchlorates, where our DFT code's match a calculation with all the electrons."}, "notes": ["A Bader charge is not an oxidation state: in a salt it's usually smaller, and in an alloy it also counts how the atoms share the space.", "Our own script averages the atoms' charges, and gives any maximum of the density on a bond between two like atoms of a non-metal or metalloid to those atoms."], "caution": "The crystal's structure or ground state is in some doubt; see the notes after the results.", "values": {"mean_charges_e": {"Rb": 0.73, "Na": 0.75, "P": -2.24}, "mean_basin_volumes_Å3": {"Rb": 36.4, "Na": 13.4, "P": 66.9}}, "structure": {"cell": {"a": 4.864, "b": 8.689, "c": 11.214}, "sites": [["Rb", "2a", 0, 0, 0], ["Na", "2d", 0.5, 0, 0.5], ["Na", "8l", 0, 0.1765, 0.3025], ["P", "4j", 0.5, 0, 0.2557]], "relaxed_in": "r²SCAN+rVV10", "starting_structure": "a calculated one from the Alexandria database"}, "ground_state": {"method": "r²SCAN+rVV10", "program": "our DFT code", "energy_above_hull_meV_per_atom": 43, "magnetic_order": "none"}, "notes_on_the_results": {"notes": ["The remaining notes are on the crystal's structure and ground state.", "In r²SCAN+rVV10, a gap as narrow as this crystal's is often half the real one, or less."]}, "run_times": {"this_property": ["Our DFT code, r²SCAN+rVV10 single point with Bader charges (8 atoms, 192 k-points): 32 s on 4 vCPUs (Intel Xeon)."]}}